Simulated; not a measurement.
{"film": "amorphous In–Ga–Zn oxide (In:Ga:Zn = 1:2:1)", "defect": "an oxygen vacancy", "series": "Oxygen vacancies in amorphous In–Ga–Zn oxide (In:Ga:Zn = 1:2:1), from site to site", "method": "Plane-wave PAW DFT in our DFT code, at the one k-point (¼, ¼, ¼) and at the film's own fixed lattice. r²SCAN found the structures, with the middle of a smooth cutoff at 330 eV in the searches and then at 540 eV. HSE06, DD-PBE0 and HISS are single points at those structures, at 510 eV. DD-PBE0 has 1/ε∞ = 0.287 of exact exchange, by the film's calculated ε∞, and HISS is a double range-separated hybrid. An even number of electrons was relaxed without spin, and then tested for a lower magnetic state in r²SCAN, but in the hybrids only at saddles with a narrow gap. \"HSE06, relaxed\" is no single point, but has each structure converged again in HSE06. At each charge DFT relaxed starting structures about the site, and for a full shell that stayed there a learned potential proposed more. The lowest form at the site was taken, which needn't be the lowest in the cell. Where hops were searched, it then settled, step by step, into any lower minimum that it reaches with its electrons kept, either over less than 0.2 eV or, if that minimum is no hop away, by a way no higher than its lowest hop. Values are for the settled form unless they say otherwise. A vacancy lies at that O site of the perfect film which is left over when all O are matched to those by the least movement, so it can move while trapped electrons stay on some of the same metals. An ionised one often settles at another site, and its main level then includes that move. Annealing, which wasn't done, would let an ionised one find lower sites and the glass close up further about it, and so raise its levels. A formation energy has the Fermi level at the conduction edge, counts O from ½O₂ and H from ½H₂ at rest, and has Kumagai and Oba's correction for a charge's images. A level (q/q′) is the Fermi level at which those charges tie. Levels are counted from the same method's conduction edge in the perfect cell, with its atoms at rest, so a negative one is in the gap and a positive one in the band. That edge is at Γ, from a 2×2×2 mesh. Electrons that spread over more than a quarter of the atoms are the band's, and give no value. Atoms' shares and charges, lengths and harmonic wavenumbers are r²SCAN's. A free energy adds the ideal gas and three modes for each atom that comes or goes, and no other change in the film's vibrations or edges. To see whether the glass itself had relaxed, each full shell's form was undone, with any missing O put back in the best of up to 25 holes. A form one hop away wasn't, and may include such a gain. It's the end of one of the lowest few hops, and others may end lower. In, Ga and Zn count as bonded to O within 2.65, 2.35 and 2.5 Å, and to H within 2.45, 2.2 and 2.25. A bond to O is broken or made if it passes that by 0.15 Å on both sides. Coordinates are in Å from the O, the vacant site, the H or the middle of two H.", "film's_making": "The film is modelled by 8 cubic, periodic and stoichiometric cells of 171 atoms, with no surface and no hydrogen of their own. A learned potential cooled each from a melt, at 10 K/ps from 1,900 to 700 K, at no pressure. r²SCAN relaxed the cells to zero pressure, though a cube keeps a shear stress of about 1 GPa, and aged them: it put a vacancy (neutral, and +2) or a proton at each O, or a hydride beside each metal atom, relaxed, undid that and relaxed again, and kept any form that was over 0.04 eV lower with no O–O or metal–metal bond. A wider search can still find lower ones. A sputtered or ALD film isn't made so, and its structure may differ.", "known_errors": "At 34 sites r²SCAN's search was repeated with twice the effort and another seed. Of their 60 forms, 49 kept their energy within 0.05 eV. Seven came out lower, by up to 0.4 eV (about 30% of r²SCAN's gap), and four higher, by up to 0.75. Forms in five compositions were relaxed again in cells eight times as large, in r²SCAN at the lower cutoff and with no new search. Some bare vacancies then gave their electrons to the band, and fell by 0.4 to 1.5 eV (30% of r²SCAN's gap or more), so the small cell can hold forms that a film wouldn't. They were all three neutral ones whose filled level lay within 0.3 eV of the conduction edge, three of 13 from there to 0.7, and seven of nine at +1 within 0.6, but none of 13 deeper forms. With electrons kept at the defect, 39 levels moved by 0.05 eV (root mean square; 4% of that gap), and 81 formation energies by 0.06, but 20 others, in which more than five atoms move over 0.5 Å, by 0.18 (15%). At the same structures, 16 r²SCAN levels differed in VASP by 0.04 eV, and 40 formation energies by 0.07 (root mean squares; 3 and 5% of the gap). From each method's conduction edge, 29 levels lay on average 0.57 eV higher in r²SCAN than in the RPA with G₀W₀'s edge, and 0.40 higher in HSE06 (19 and 14% of G₀W₀'s gap). DD-PBE0's and HISS's differed from the RPA's by 2 and 5% of it (root mean squares), though their gaps are 17% wider. Where the ionised vacancy barely stays at its site, how far it settles depends on the search. ", "lab_check": "We found no measured thermodynamic level or formation energy of this defect in an amorphous film, so those and their trends with composition are unchecked. In crystalline ZnO, each method makes the vacancy deep, with no stable +1 charge, as is observed. Its filled level's depth there was 32% (1.0 eV) less than its absorption peak's energy in HSE06, which misses our bar of 0.8 eV, and 9 to 11% less in DD-PBE0 and HISS. With no bar set, 53 neutral vacancies' filled levels in amorphous InGaZnO₄ were compared with the mean optical depths of states in two sorts of transistor, which were put down to vacancies only by comparison with DFT. On average HSE06's were 17 and 31% too shallow, DD-PBE0's 36 and 13% too deep, and HISS's within 15%. HSE06's gap of amorphous InGaZnO₄ is 21% under measured ones, and DD-PBE0's and HISS's are 8 to 9% over.", "cell": {"atoms": "In18 Ga36 Zn18 O99", "side_Å": 12.88, "film's_density_g/cm³": 5.66}, "site": "cell 2, site 124 (Ga2Zn), an O that was chosen at random, apart from its cell's others", "that_O_in_the_perfect_film": {"its_metals_(and_how_many_O_each_has)": "Ga at 1.84 Å (4 O), Ga at 1.84 Å (4 O), Zn at 1.97 Å (4 O)", "Bader_charge_e": -1.32, "electron's_potential_energy_over_the_mean_at_O_eV": -0.38}, "cell's_gap_eV": {"r²SCAN": 1.57, "HSE06": 2.7, "DD-PBE0": 3.76, "HISS": 3.63, "HSE06, relaxed": 2.75}, "calculated_static_permittivity_in_the_correction": 12.2, "charges": [{"charge": "+2", "starting_structures": "29, of which 13 went to another place or bonding", "has_settled_at_another_O_site": {"its_metals_(and_how_many_O_each_has)": "Ga at 2.00 Å (5 O), Zn at 2.10 Å (5 O), In at 2.11 Å (5 O), In at 2.12 Å (5 O)", "Bader_charge_e": -1.3, "electron's_potential_energy_over_the_mean_at_O_eV": 0.37}, "from_the_chosen_site_Å": 5.4, "film's_change": {"furthest_move": "O by 3.07 Å", "move_over_0.5_Å": "4 O, 1 In, 1 Ga and 1 Zn", "bonds_broken": "3 In–O, 3 Ga–O and 3 Zn–O", "bonds_made": "3 In–O, 5 Ga–O and 1 Zn–O"}, "atoms_within_3.5_Å_xyz": "O 0.63 -0.60 1.92; Ga -0.60 -1.72 1.09; In 0.53 1.42 1.67; O -0.93 2.24 0.46; O -2.18 -1.00 0.65; Zn -2.49 0.84 0.30; O 0.42 -2.62 -0.10; O 0.60 -1.05 -2.73; O 2.46 1.55 0.93; O -2.19 -0.52 -2.11; In 1.99 -1.88 -1.50; O 2.19 1.23 -2.03; O -0.56 1.98 -2.55; Zn 2.48 -1.21 1.78; Ga -0.45 3.10 -1.13; Ga 0.60 0.74 -3.33", "formation_energy_eV": {"r²SCAN": 2.52, "HSE06": 2.75, "DD-PBE0": 3.67, "HISS": 3.63, "HSE06, relaxed": 2.84}, "of_which_the_images'_correction_in_r²SCAN_eV": 0.39, "a_lower_form_one_hop_away": {"hop": "the vacancy moves", "barrier_in_r²SCAN_eV": 0.78, "formation_energy_eV": {"r²SCAN": 1.88, "HSE06": 2.19, "DD-PBE0": 3.15, "HISS": 3.26, "HSE06, relaxed": 2.27}}, "formation_energy_at_the_chosen_site,_before_it_settles_eV": {"r²SCAN": 4.01, "HSE06": 4.21, "DD-PBE0": 5.07, "HISS": 5.05, "HSE06, relaxed": 4.29}}, {"charge": "+1", "starting_structures": "7, of which 2 gave electrons to the conduction band", "film's_change": {"furthest_move": "Ga by 1.03 Å", "move_over_0.5_Å": "3 Ga, 4 O and 2 Zn", "bonds_broken": "1 Ga–O and 3 Zn–O", "bonds_made": "1 Ga–O and 3 Zn–O"}, "trapped_electrons'_Kohn–Sham_level_eV": {"r²SCAN": -1.25, "HSE06": -1.96, "DD-PBE0": -2.95, "HISS": -2.66, "HSE06, relaxed": -1.92}, "formation_energy_eV": {"r²SCAN": 4.86, "HSE06": 4.97, "DD-PBE0": 5.48, "HISS": 5.7, "HSE06, relaxed": 5.0}, "of_which_the_images'_correction_in_r²SCAN_eV": 0.1}, {"charge": "0", "starting_structures": "29, of which 1 gave electrons to the conduction band", "film's_change": {"furthest_move": "O by 0.66 Å", "move_over_0.5_Å": "2 O and 1 Zn", "bonds_broken": "1 In–O, 2 Ga–O and 1 Zn–O", "bonds_made": "2 Ga–O and 1 Zn–O"}, "atoms_within_3.5_Å_xyz": "Zn 1.13 -0.41 -1.05; Ga -1.37 -0.84 -0.12; Ga 0.48 1.46 0.59; O -0.91 2.52 0.01; O -1.72 -1.65 1.53; O 0.76 -2.64 0.71; O 2.76 -0.82 0.06; O -2.85 0.36 -0.23; O 1.45 1.19 -2.31; Ga 0.01 -2.01 2.36; O 1.05 -1.88 -2.23; O 2.15 2.27 0.16; O -1.90 -2.15 -1.34; O 0.85 2.19 2.26; O -0.15 -0.39 3.24; Ga -2.58 2.03 0.57", "trapped_electrons'_Kohn–Sham_level_eV": {"HSE06": -2.42, "DD-PBE0": -3.41, "HISS": -3.13, "HSE06, relaxed": -2.42}, "formation_energy_eV": {"r²SCAN": 4.18, "HSE06": 4.08, "DD-PBE0": 4.18, "HISS": 4.57, "HSE06, relaxed": 4.07}, "a_lower_form_one_hop_away": {"hop": "the vacancy moves", "barrier_in_r²SCAN_eV": 1.29, "formation_energy_eV": {"r²SCAN": 2.87, "HSE06": 2.68, "DD-PBE0": 2.76, "HISS": 3.11, "HSE06, relaxed": 2.69}}}], "level_(+2/0)_from_the_conduction_edge_eV": {"r²SCAN": 0.83, "HSE06": 0.67, "DD-PBE0": 0.25, "HISS": 0.47, "HSE06, relaxed": 0.61}, "that_level_with_the_lower_forms_one_hop_away_eV": {"r²SCAN": 0.5, "HSE06": 0.25, "DD-PBE0": -0.19, "HISS": -0.08, "HSE06, relaxed": 0.21}, "stable_charge_at_the_conduction_edge,_before_any_hop": {"r²SCAN": "+2", "HSE06": "+2", "DD-PBE0": "+2", "HISS": "+2", "HSE06, relaxed": "+2"}, "those_methods_agree_on_it": true, "levels_with_every_charge_at_the_chosen_site_eV": {"(+2/0)": {"r²SCAN": 0.09, "HSE06": -0.06, "DD-PBE0": -0.45, "HISS": -0.24, "HSE06, relaxed": -0.11}, "(+2/+1)": {"r²SCAN": 0.85, "HSE06": 0.76, "DD-PBE0": 0.4, "HISS": 0.65, "HSE06, relaxed": 0.72}, "(+1/0)": {"r²SCAN": -0.68, "HSE06": -0.88, "DD-PBE0": -1.29, "HISS": -1.14, "HSE06, relaxed": -0.94}}, "correlation_energy_U_there,_the_second_electron's_level_less_the_first's_eV": {"r²SCAN": -1.53, "HSE06": -1.64, "DD-PBE0": -1.69, "HISS": -1.79, "HSE06, relaxed": -1.65}, "notes": ["In DD-PBE0 and HISS, the other charge is the stable one after that hop."], "note_on_the_runs": "A run of rough relaxations has up to four, with the time of all and the steps of the longest.", "run_times": ["rough r²SCAN relaxations of a search, in our DFT code, 47 runs (170 to 171 atoms): 53 to 698 s each on 8 vCPUs (AMD EPYC, Intel Xeon).", "relaxations with a learned potential, and not DFT, 2 runs (170 atoms): 4 to 5 s each on one shared H100.", "r²SCAN relaxation and single point, in our DFT code, 6 runs (170 to 171 atoms): 216 to 817 s each on 8 vCPUs (AMD EPYC, Intel Xeon).", "single points in HSE06, DD-PBE0, HISS, with the search for lower states, in our DFT code, 2 runs (170 atoms): 41 to 129 s each on one H100.", "HSE06 relaxation and single point, in our DFT code, 2 runs (170 atoms): 26 to 56 s each on one H100.", "rough r²SCAN relaxations of a search, in our DFT code, 12 runs (170 to 171 atoms): 159 to 2,484 s each on 4 vCPUs (AMD EPYC, Intel Xeon).", "single points in HSE06, DD-PBE0, HISS, with the search for lower states, in our DFT code, 3 runs (170 to 171 atoms): 44 to 55 s each on one H200.", "HSE06 relaxation and single point, in our DFT code, 3 runs (170 to 171 atoms): 21 to 34 s each on one H200.", "the molecule O₂ in each method, in our DFT code (2 atoms): 88 s on one H200.", "r²SCAN force constants by finite differences, in our DFT code (171 atoms): 269 s on 8 vCPUs (AMD EPYC).", "r²SCAN relaxation and single point, in our DFT code (171 atoms): 14 s on one H200.", "single points in r²SCAN, HSE06, DD-PBE0, HISS, with the search for lower states, in our DFT code (171 atoms): 134 s on one H200.", "single points in HSE06, with the search for lower states, in our DFT code (171 atoms): 43 s on one H200."]}